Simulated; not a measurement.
{"material": "amorphous SiO₂/largely crystalline HfO₂ with an oxide layer of 75% Nb and 25% Lu", "family": "dipole layers between amorphous silica and largely crystalline hafnia", "design": {"dopant": "Lu", "codopant": "Nb", "share": 75}, "added_cations_1e14_per_cm2": {"Lu": 1.81, "Nb": 5.44}, "method": "Learned potentials made this structure. NEP89 quenched the two films, and PET-MAD relaxed them, and then, with every mass set to 25 u, melted the middle of the stack at 5000 K, held it at 3200 K for 4.5 ps, cooled it to 1400 K in 9 ps and then to 100 K, and relaxed it. r²SCAN at 500 eV (PAW, Γ point, dipole correction) then relaxed it for up to 12 steps, towards 0.12 eV/Å. Atoms tagged 0 stayed where the potentials put them, and those tagged 2 moved as one body. The undoped stacks' and crystalline oxides' values were calculated beforehand in the DFT code, with the same PAW files. A threshold shift is the vacuum step of a blank, which is the same stack with a layer of HfO₂, less this stack's.", "check_against_measurements": "This method missed its check: for six elements, differences between mean shifts were 0.32 V off, where 0.25 was allowed and predicting no change gives 0.44. That supports a large change's direction, and not its size. The other quantities are unchecked. No measured shift was compared for Lu. No measured shift was compared for Nb.", "limits": "There is no silicon channel, gate metal or fixed charge, and the layer was put at the interface by hand. The potentials have no explicit long-range electrostatics. PET-MAD's energies favour large dipoles more than r²SCAN's do, so it probably exaggerates differences between layers. The slab's free faces can set its gap. The melt's height is fixed by an assumed volume for each oxide, which the added thickness mostly repeats.", "note": "This is one small glass. Its step scatters from glass to glass by 0.6 to 1.2 V, depending on the layer, so only the mean of many is a prediction. A state's shares are as the DFT code divides it among the atoms, and another division would give other shares.", "zero_of_the_shifts": "The blank only adds HfO₂ to HfO₂, which should shift nothing, yet its vacuum step lies 0.26 ± 0.05 V from that of the stack with no layer, for an unknown cause. So the zero of these shifts is unsure by about that much, and those from the blank were mostly more negative than the measured ones. This layer's mean shift is negative from the blank and positive from the stack with no layer, so the calculation doesn't show which way it moves a threshold.", "threshold_shift_of_all_cells_V": {"mean": -0.07, "standard_error": 0.066, "cells": 128, "mean_from_the_stack_with_no_layer": 0.194}, "r2SCAN": {"vacuum_step_hafnia_less_silica_eV": -1.486, "slab_gap_eV": 3.174, "highest_filled_state_shares": {"Si": 0.04, "O": 0.88, "Hf": 0.0, "Nb": 0.0, "Lu": 0.08}, "lowest_empty_state_shares": {"Si": 0.0, "O": 0.36, "Hf": 0.02, "Nb": 0.61, "Lu": 0.01}, "threshold_shift_V": -0.431, "largest_force_left_eV_per_angstrom": 0.09, "dopants": {"Lu": {"effective_coordination_number": 4.99, "oxygen_bond_angstrom": 2.172, "share_of_its_oxygens_on_Si": 0.45, "share_of_its_oxygens_on_Hf": 0.09}, "Nb": {"effective_coordination_number": 4.71, "oxygen_bond_angstrom": 1.927, "share_of_its_oxygens_on_Si": 0.33, "share_of_its_oxygens_on_Hf": 0.38}}, "Si_O_Si_bridges": 42, "oxygens_on_one_Si": 12, "O_O_bonds": 0}, "structure_from_the_learned_potentials": {"cell_angstrom": [10.5, 10.5, 29.0], "elements": "Si Si O O Si O Si O O O O O Si O O O Si O O O O Si O O Si O O O O O Si O O O O O O Si O O Si O O O Si O O O O O O Si O Si O O O Si O Si Si O Si Si Si Si Si O Si O Si O O O O Hf O Hf O O Hf O O Hf Hf Hf O Hf Hf O Hf O O O O O O O O Hf Hf O O O Hf Hf O Hf O O O O O Hf O O Hf Hf O O O Hf O O O O O Hf O O O Hf Hf O O O O Hf Hf Hf O O O O Nb Lu O Lu O O O O Nb Nb O O O Nb O O O O O Nb O Nb O O O O", "tags": "11101100101010010100111100111001100011101110011100100000011110100000011022212222111112112111122221212221221222112112221111211121112221221121212111111111111111111111111111", "positions_angstrom": [[1.816, 7.518, 12.371], [9.271, 5.295, 9.69], [9.539, 6.927, 9.882], [8.092, 8.083, 7.481], [0.289, 3.085, 8.73], [9.61, 0.253, 16.625], [3.524, 4.917, 7.506], [3.116, 3.634, 6.562], [1.594, 10.158, 9.664], [4.098, 6.416, 5.014], [3.956, 3.75, 11.338], [0.769, 2.7, 5.585], [0.569, 9.839, 10.863], [2.774, 8.664, 5.984], [2.64, 6.227, 7.147], [7.753, 1.339, 9.334], [5.498, 5.743, 5.647], [0.205, 4.668, 9.159], [1.29, 6.825, 5.059], [4.812, 10.078, 5.578], [3.934, 9.841, 10.841], [3.892, 5.156, 12.2], [0.801, 7.042, 13.575], [3.226, 1.652, 9.918], [6.309, 0.128, 5.773], [5.06, 5.32, 7.153], [7.789, 6.757, 13.061], [2.705, 6.249, 11.771], [3.474, 4.294, 8.99], [6.863, 2.955, 7.216], [2.055, 2.389, 6.541], [5.442, 2.43, 9.203], [9.252, 2.107, 18.396], [10.346, 6.828, 7.4], [1.585, 2.335, 8.1], [8.13, 5.674, 8.494], [9.569, 10.088, 10.298], [8.228, 0.471, 10.621], [4.358, 0.112, 13.51], [6.619, 6.899, 5.59], [9.627, 3.03, 11.384], [10.453, 2.383, 10.132], [0.852, 8.307, 11.324], [3.594, 10.123, 8.013], [2.75, 7.057, 5.753], [8.798, 4.342, 10.893], [5.431, 5.697, 12.121], [7.2, 10.084, 11.396], [6.418, 1.572, 5.013], [9.166, 7.465, 5.159], [8.718, 1.687, 11.758], [3.431, 10.082, 6.407], [10.021, 4.987, 5.648], [7.791, 7.989, 5.873], [2.642, 0.963, 6.043], [6.151, 4.342, 5.039], [6.517, 0.387, 7.358], [4.16, 9.38, 12.431], [2.796, 8.647, 12.948], [3.161, 0.057, 9.586], [4.066, 3.032, 9.866], [9.66, 3.036, 7.568], [6.701, 5.591, 13.138], [9.029, 7.041, 8.32], [10.364, 6.546, 5.789], [6.956, 3.012, 5.583], [6.589, 1.735, 8.243], [8.534, 3.008, 5.186], [9.867, 3.431, 5.994], [10.497, 3.191, 12.721], [5.23, 0.408, 14.851], [7.341, 9.453, 5.32], [5.896, 7.335, 23.981], [8.289, 9.084, 21.973], [3.089, 0.334, 23.928], [5.268, 3.963, 18.501], [5.568, 2.085, 22.17], [9.706, 0.331, 22.459], [5.896, 0.335, 23.981], [3.039, 9.086, 21.971], [0.139, 7.282, 18.593], [6.604, 9.974, 14.912], [1.626, 0.335, 20.184], [2.836, 2.033, 19.856], [0.184, 3.874, 18.709], [7.04, 9.084, 23.558], [1.665, 3.782, 20.142], [8.008, 2.002, 19.96], [4.454, 7.335, 22.454], [4.07, 9.052, 18.378], [2.717, 9.09, 19.883], [0.748, 0.384, 12.143], [9.196, 10.038, 13.676], [5.568, 5.584, 22.169], [3.038, 2.086, 21.972], [0.647, 0.332, 23.984], [3.038, 5.588, 21.972], [4.388, 2.085, 18.426], [8.337, 3.836, 23.933], [7.926, 5.595, 19.79], [1.792, 5.582, 23.559], [5.896, 3.836, 23.982], [0.317, 9.083, 22.171], [3.951, 5.512, 18.314], [7.041, 5.584, 23.559], [1.792, 2.082, 23.559], [9.302, 5.581, 18.416], [7.041, 2.084, 23.559], [0.646, 3.833, 23.987], [3.087, 3.835, 23.927], [6.775, 7.413, 19.952], [4.137, 7.27, 20.244], [8.288, 2.086, 21.974], [5.209, 7.26, 18.415], [1.59, 7.348, 20.113], [3.088, 7.335, 23.93], [9.704, 7.332, 22.459], [4.455, 3.836, 22.455], [4.147, 0.309, 20.254], [6.875, 3.619, 19.732], [6.489, 5.632, 18.296], [2.689, 5.586, 19.908], [0.316, 5.583, 22.172], [4.187, 3.877, 20.297], [9.38, 3.811, 20.342], [9.349, 7.388, 20.291], [0.316, 2.083, 22.174], [5.227, 0.222, 18.194], [1.264, 5.573, 18.423], [1.194, 9.118, 18.382], [0.648, 7.332, 23.984], [1.793, 9.081, 23.558], [9.704, 3.832, 22.46], [9.055, 8.966, 18.226], [8.338, 7.335, 23.933], [8.338, 0.333, 23.932], [6.838, 0.351, 19.703], [7.905, 9.03, 19.888], [4.456, 0.336, 22.456], [0.201, 0.328, 18.688], [5.567, 9.086, 22.168], [9.401, 0.284, 20.296], [8.288, 5.587, 21.974], [7.657, 3.427, 16.565], [4.053, 5.367, 15.654], [7.29, 8.852, 13.107], [3.492, 4.832, 13.751], [0.881, 3.992, 14.703], [9.646, 5.246, 14.839], [0.191, 7.287, 16.464], [4.552, 0.295, 16.292], [4.553, 6.987, 16.368], [7.894, 9.657, 16.591], [9.875, 7.022, 14.891], [5.658, 1.988, 14.567], [10.413, 3.53, 16.624], [8.391, 2.11, 14.581], [6.712, 3.446, 14.937], [0.407, 1.784, 14.921], [7.141, 0.816, 17.089], [2.305, 4.943, 15.958], [7.344, 4.066, 13.203], [6.014, 5.36, 14.655], [9.169, 2.158, 16.33], [8.374, 8.185, 15.358], [10.02, 1.09, 13.414], [6.55, 8.912, 17.795], [5.052, 3.903, 16.387], [5.363, 8.382, 12.632], [1.324, 2.014, 18.377]]}, "structure_after_r2SCAN": {"cell_angstrom": [10.5, 10.5, 29.0], "elements": "Si Si O O Si O Si O O O O O Si O O O Si O O O O Si O O Si O O O O O Si O O O O O O Si O O Si O O O Si O O O O O O Si O Si O O O Si O Si Si O Si Si Si Si Si O Si O Si O O O O Hf O Hf O O Hf O O Hf Hf Hf O Hf Hf O Hf O O O O O O O O Hf Hf O O O Hf Hf O Hf O O O O O Hf O O Hf Hf O O O Hf O O O O O Hf O O O Hf Hf O O O O Hf Hf Hf O O O O Nb Lu O Lu O O O O Nb Nb O O O Nb O O O O O Nb O Nb O O O O", "tags": "11101100101010010100111100111001100011101110011100100000011110100000011022212222111112112111122221212221221222112112221111211121112221221121212111111111111111111111111111", "positions_angstrom": [[1.752, 7.301, 12.19], [9.25, 5.253, 9.684], [9.513, 6.889, 9.896], [8.092, 8.083, 7.481], [0.281, 3.062, 8.727], [9.445, -0.199, 16.38], [3.524, 4.917, 7.506], [3.116, 3.634, 6.562], [1.504, 10.113, 9.48], [4.098, 6.416, 5.014], [3.918, 3.592, 11.3], [0.769, 2.7, 5.585], [0.53, 9.678, 10.681], [2.774, 8.664, 5.984], [2.64, 6.227, 7.147], [7.755, 1.31, 9.302], [5.498, 5.743, 5.647], [0.202, 4.635, 9.191], [1.29, 6.825, 5.059], [4.812, 10.078, 5.578], [3.766, 9.659, 10.757], [3.885, 5.035, 12.063], [0.654, 6.765, 13.288], [3.191, 1.559, 9.901], [6.309, 0.128, 5.773], [5.06, 5.32, 7.153], [7.795, 6.441, 12.948], [2.698, 6.083, 11.574], [3.478, 4.253, 8.977], [6.863, 2.955, 7.216], [2.055, 2.389, 6.541], [5.41, 2.369, 9.175], [9.089, 1.62, 18.187], [10.346, 6.828, 7.4], [1.585, 2.335, 8.1], [8.13, 5.674, 8.494], [9.513, 9.914, 10.146], [8.184, 0.308, 10.5], [4.247, -0.149, 13.357], [6.619, 6.899, 5.59], [9.547, 2.875, 11.319], [10.407, 2.285, 10.073], [0.913, 8.159, 11.092], [3.594, 10.123, 8.013], [2.75, 7.057, 5.753], [8.764, 4.229, 10.841], [5.451, 5.498, 11.983], [7.135, 9.9, 11.221], [6.418, 1.572, 5.013], [9.166, 7.465, 5.159], [8.676, 1.484, 11.657], [3.431, 10.082, 6.407], [10.021, 4.987, 5.648], [7.791, 7.989, 5.873], [2.642, 0.963, 6.043], [6.151, 4.342, 5.039], [6.517, 0.387, 7.358], [4.046, 9.128, 12.295], [2.722, 8.371, 12.884], [3.079, -0.017, 9.536], [4.022, 2.94, 9.818], [9.66, 3.036, 7.568], [6.686, 5.277, 13.022], [9.029, 7.041, 8.32], [10.364, 6.546, 5.789], [6.956, 3.012, 5.583], [6.589, 1.735, 8.243], [8.534, 3.008, 5.186], [9.867, 3.431, 5.994], [10.428, 2.942, 12.65], [5.134, 0.086, 14.685], [7.341, 9.453, 5.32], [5.633, 6.828, 23.752], [8.025, 8.577, 21.745], [2.825, -0.173, 23.7], [5.064, 3.478, 18.281], [5.304, 1.578, 21.941], [9.442, -0.176, 22.23], [5.632, -0.172, 23.752], [2.776, 8.578, 21.743], [-0.053, 6.787, 18.342], [6.508, 9.654, 14.698], [1.402, -0.169, 19.964], [2.612, 1.541, 19.621], [-0.023, 3.387, 18.524], [6.777, 8.577, 23.33], [1.446, 3.29, 19.929], [7.799, 1.491, 19.722], [4.191, 6.828, 22.226], [3.904, 8.575, 18.185], [2.503, 8.59, 19.649], [0.722, 0.18, 11.98], [9.163, 9.678, 13.416], [5.304, 5.077, 21.94], [2.775, 1.579, 21.743], [0.383, -0.176, 23.756], [2.775, 5.081, 21.743], [4.176, 1.61, 18.204], [8.073, 3.328, 23.704], [7.725, 5.096, 19.568], [1.528, 5.075, 23.33], [5.632, 3.329, 23.754], [0.053, 8.576, 21.942], [3.775, 5.051, 18.067], [6.778, 5.077, 23.331], [1.528, 1.575, 23.33], [9.108, 5.094, 18.204], [6.777, 1.576, 23.331], [0.383, 3.326, 23.758], [2.824, 3.327, 23.698], [6.569, 6.92, 19.764], [3.908, 6.772, 20.032], [8.025, 1.578, 21.746], [5.041, 6.796, 18.24], [1.371, 6.851, 19.873], [2.825, 6.828, 23.702], [9.441, 6.825, 22.231], [4.192, 3.328, 22.226], [3.915, -0.172, 20.034], [6.661, 3.093, 19.48], [6.301, 5.146, 18.103], [2.487, 5.096, 19.663], [0.053, 5.075, 21.944], [3.956, 3.396, 20.064], [9.139, 3.318, 20.124], [9.131, 6.898, 20.047], [0.052, 1.576, 21.945], [5.038, -0.248, 18.012], [1.07, 5.076, 18.186], [1.027, 8.621, 18.141], [0.385, 6.825, 23.755], [1.53, 8.574, 23.329], [9.441, 3.325, 22.231], [8.907, 8.558, 18.022], [8.074, 6.828, 23.705], [8.074, -0.174, 23.703], [6.614, -0.146, 19.524], [7.702, 8.535, 19.654], [4.192, -0.171, 22.227], [0.003, -0.19, 18.474], [5.303, 8.578, 21.94], [9.179, -0.211, 20.078], [8.025, 5.079, 21.745], [7.587, 3.025, 16.392], [3.975, 5.023, 15.501], [7.222, 8.566, 12.886], [3.496, 4.751, 13.61], [0.742, 3.628, 14.61], [9.521, 4.893, 14.595], [-0.014, 6.871, 16.206], [4.432, -0.128, 16.102], [4.463, 6.642, 16.203], [7.719, 9.242, 16.395], [9.705, 6.674, 14.59], [5.565, 1.658, 14.422], [10.268, 3.135, 16.458], [8.281, 1.71, 14.399], [6.628, 3.108, 14.791], [0.291, 1.397, 14.791], [6.981, 0.396, 16.957], [2.239, 4.536, 15.781], [7.283, 3.738, 13.049], [6.001, 5.048, 14.537], [9.066, 1.718, 16.132], [8.22, 7.844, 15.138], [9.934, 0.772, 13.24], [6.417, 8.443, 17.625], [4.984, 3.509, 16.17], [5.278, 8.151, 12.402], [1.131, 1.509, 18.149]]}, "run_times": ["melt and quench of 2 cells with the learned potential PET-MAD, 64 runs (170 atoms): 2,197 to 5,024 s each on 4 vCPUs (AMD EPYC, Intel Xeon).", "r²SCAN relaxation, 128 runs (170 atoms): 110 to 1,292 s each on 16 vCPUs (AMD EPYC, Intel Xeon).", "HSE06 single point, 4 runs (170 atoms): 473 to 808 s each on 16 vCPUs (AMD EPYC, Intel Xeon)."]}